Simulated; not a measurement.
{"formula": "NbSe3", "space_group": "P2_1/m", "property": "relaxed structure and ground state", "method": {"name": "RPBE", "program": "dft", "in_general": "The crystal is relaxed with density functional theory in a plane-wave PAW code, using RPBE, a GGA functional, with spin. DFT starts from a learned potential's guess (PET-MAD or PET-OMat) where that lies near the starting structure, and from the starting structure too where the guess goes far. A few collinear magnetic orders are tried wherever a moment survives, and the relaxation keeps the starting symmetry unless such an order lowers it. All this is at 0 K, for perfectly ordered crystals, without zero-point energy, spin–orbit coupling, a Hubbard U or long-range dispersion forces."}, "caution": "Some of these results are doubtful; see the notes after them.", "structure": {"cell": {"a": 12.447, "b": 3.538, "c": 16.878, "beta": 115.4}, "sites": [["Nb", "2e", 0.0122, 0.25, 0.3852], ["Nb", "2e", 0.3718, 0.25, 0.04], ["Nb", "2e", 0.3525, 0.25, 0.7102], ["Se", "2e", 0.1112, 0.25, 0.5682], ["Se", "2e", 0.4674, 0.25, 0.2207], ["Se", "2e", 0.451, 0.25, 0.9078], ["Se", "2e", 0.6406, 0.25, 0.4045], ["Se", "2e", 0.8101, 0.25, 0.5796], ["Se", "2e", 0.7802, 0.25, 0.2516], ["Se", "2e", 0.7839, 0.25, 0.0705], ["Se", "2e", 0.7631, 0.25, 0.923], ["Se", "2e", 0.9756, 0.25, 0.7296]], "relaxed_in": "RPBE", "starting_structure": "a measured one from the Crystallography Open Database", "before_relaxation": {"space_group": "P2_1/m", "cell": {"a": 10.009, "b": 3.48, "c": 15.497, "beta": 108.04}, "sites": [["Nb", "2e", 0.0347, 0.25, 0.3815], ["Nb", "2e", 0.3329, 0.25, 0.0387], ["Nb", "2e", 0.3897, 0.25, 0.7059], ["Se", "2e", 0.1244, 0.25, 0.5665], ["Se", "2e", 0.4029, 0.25, 0.2241], ["Se", "2e", 0.4613, 0.25, 0.9054], ["Se", "2e", 0.5775, 0.25, 0.4131], ["Se", "2e", 0.7533, 0.25, 0.5877], ["Se", "2e", 0.7785, 0.25, 0.2512], ["Se", "2e", 0.8312, 0.25, 0.0755], ["Se", "2e", 0.842, 0.25, 0.9246], ["Se", "2e", 0.9355, 0.25, 0.739]]}}, "values": {"volume_Å3_per_atom": 27.97, "density_g_per_cm3": 4.89, "formation_energy_eV_per_atom": -0.6, "band_gap_eV": 0.0, "magnetic_order": "none"}, "measured": ["Measured at 145 K: a = 10.009 Å, b = 3.480 Å, c = 15.497 Å and β = 108.04° (Hodeau et al., Journal of Physics C Solid State Physics, 1978; COD 1009037). The relaxed volume is 30.8% larger. In the measured cell, the relaxed fractional coordinates put the farthest atom 0.78 Å from its measured place. One Se atom's 2 nearest Se in the measured crystal lie at a mean of 2.65 Å, and in the relaxed one the same atoms lie at a mean of 2.73 Å. Either the calculation or the measurement may be at fault, since published coordinates are often much less sure than the cell."], "notes_on_the_results": {"notes": ["Relaxed NbSe₃: space group P2_1/m, 24 atoms in the primitive cell, 27.97 Å³ per atom, 4.89 g/cm³", "Neighbours: Nb1 and Nb2 have 8 Se at 2.66 to 2.80 Å. Nb3 has 8 Se at 2.65 to 3.02 Å. Se1 and Se3 have 4 Nb at 2.66 to 3.02 Å. Se2 and Se6 have 3 Nb at 2.68 to 2.80 Å and 1 Se at 2.92 to 3.08 Å. Se4 has 2 Nb at 2.65 Å and 2 Se at 2.80 and 2.92 Å. Se5 and Se7 have 2 Se (1 at 2.39 to 2.49 and 1 at 2.80 to 3.08 Å) and 2 Nb at 2.69 Å. Se8 and Se9 have 1 Se at 2.39 to 2.49 Å and 2 Nb at 2.68 to 2.69 Å. The shortest Nb–Nb distance is 3.54 Å.", "The strongest bonds, judged by their lengths, form layers, and the shortest contact between those is Se–Se at 5.01 Å.", "DFT ends in this structure both from the starting structure and from a learned potential's guess.", "Formation energy: −0.600 eV per atom, from bcc Nb (space group Im-3m) and trigonal Se (space group P3_121).", "Magnetism: no moments. No lower state came from starting with parallel spins.", "Band gap (RPBE): none, so it is a metal. The density of states at the Fermi level, averaged over about 0.1 eV, is 0.17 per eV per atom."], "on_the_method": {"caveats": ["Its layers, chains or molecules are all but unbound in this functional, so its volume probably depends on where the relaxation stopped."]}}, "run_times": {"this_calculation": ["The learned potential PET-MAD, first guess at the structure, which DFT may not use (24 atoms): 16 s on 4 vCPUs (AMD EPYC).", "RPBE single point, 3 runs (24 atoms): from 23 s (56 k-points, light settings) to 33 s (24 k-points, spin-polarised) on 4 vCPUs (AMD EPYC), summing to 88 s.", "RPBE single point, 2 runs (24 atoms, 56 k-points, spin-polarised, light settings): 23 to 26 s each on 16 vCPUs.", "RPBE relaxation, 5 runs (24 atoms): from 20 s (72 k-points, 2 steps) to 6.1 min (144 k-points, 11 steps) on 16 vCPUs, summing to 8.6 min.", "RPBE single point with band energies (24 atoms, 72 k-points, bands at 127 k-points): 42 s on 16 vCPUs (AMD EPYC).", "Together these used 2.8 vCPU-hours."]}}